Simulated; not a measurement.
{"formula": "Sr2AgGaF8", "space_group": "C2/m", "property": "electronic permittivity and Born charges", "method": {"name": "HSE06 perturbation theory, with the ions held, on the structure from r²SCAN", "program": "dft", "known_error": "In our tests of HSE06 on 19 crystals without moments, the electronic permittivity was typically 2% from the measured one, and at worst 35% too low."}, "notes": ["The indices and the reflectance, at normal incidence, hold well below the gap and above the vibrations, and the polarisability is by Clausius and Mossotti's relation. A single permittivity is a mean over directions, and the single index and the reflectance follow from the mean electronic permittivity. The principal indices are listed lowest first, and the birefringence is their spread.", "Tensors have x along a and y in the plane of a and b, and a Born tensor is that of the atom at its site's listed position, with a row for each direction of the field. An element's sites are numbered in the structure's order.", "The structure's stability wasn't tested in HSE06.", "The remaining notes are on the crystal's structure and ground state.", "r²SCAN puts Cu's and Ag's filled d levels too high, so such a compound's gap is typically 1 to 2 eV too narrow, and can close."], "values": {"electronic_permittivity": 2.18, "refractive_index": 1.48, "principal_refractive_indices": [1.453, 1.485, 1.489], "birefringence": 0.036, "reflectance_below_the_gap": 0.037, "electronic_polarisability_Å3_per_formula_unit": 12.5, "electronic_permittivity_tensor": [[2.21, 0, 0], [0, 2.11, 0], [0, 0, 2.22]], "born_charges_e": [{"site": "Ag", "mean": 1.12, "tensor": [[1.58, 0, -0.03], [0, 0.62, 0], [-0.07, 0, 1.15]]}, {"site": "Sr", "mean": 2.48, "tensor": [[2.5, 0, 0.03], [0, 2.36, 0], [0, 0, 2.6]]}, {"site": "Ga", "mean": 3.01, "tensor": [[3.07, 0, 0.03], [0, 2.81, 0], [0.18, 0, 3.13]]}, {"site": "F1", "mean": -1.13, "tensor": [[-1.54, 0, 0.1], [0, -0.74, 0], [0.1, 0, -1.11]]}, {"site": "F2", "mean": -1.14, "tensor": [[-1.47, 0, -0.07], [0, -0.72, 0], [-0.09, 0, -1.25]]}, {"site": "F3", "mean": -1.13, "tensor": [[-0.91, 0.08, -0.03], [0.09, -1.31, -0.23], [-0.03, -0.23, -1.19]]}]}, "structure": {"cell": {"a": 6.766, "b": 7.096, "c": 7.748, "beta": 94.69}, "sites": [["Ag", "2a", 0, 0, 0], ["Sr", "4i", 0.4431, 0, 0.7393], ["Ga", "2c", 0, 0, 0.5], ["F", "4i", 0.2694, 0, 0.4502], ["F", "4i", 0.3109, 0, 0.0188], ["F", "8j", 0.067, 0.1801, 0.6774]], "relaxed_in": "r²SCAN", "starting_structure": "a calculated one from the Alexandria database"}, "ground_state": {"method": "r²SCAN", "program": "dft", "energy_above_hull_meV_per_atom": 59, "magnetic_order": "none"}, "run_times": {"this_property": ["HSE06 single point (12 atoms, 16 k-points): 13 s on 16 vCPUs (Intel Xeon).", "HSE06 DFPT permittivity and Born charges with their ground state (12 atoms, 16 k-points, further k-points of its own for the field's response): 23 s on 16 vCPUs (AMD EPYC).", "Together these used 9.6 vCPU-minutes."]}}